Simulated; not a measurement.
{"formula": "PaPu2F11", "space_group": "Ibam", "property": "magnetic ground state among collinear orders", "method": {"name": "r²SCAN+U (U = 1 eV on Pu)", "program": "dft", "known_error": "Our tests don't give its error for the magnetic order of a compound of Np or Pu, and it can choose the wrong order, or give one to a crystal that really has none."}, "notes": ["The moments are spins alone, and a site's is that within a sphere whose radius is about 0.4 of its atom's shortest bond.", "The values with spin–orbit coupling rest on a further run, with no atom moved and the spins started along c. All the others leave it out. A small change in an actinide's spin doesn't show that the coupling matters little.", "Few compounds of Pa have been made, so a missing competing phase is likelier than usual.", "The moments on plutonium are the spins alone, without the orbital moment, which opposes the spin and is usually as large or larger. The real moments on plutonium, and their order, may be quite different, or they may vanish. With five 5f electrons plutonium's real moment is about 1 μB at most, and with six it is zero, so a larger spin here doesn't mean a larger real moment.", "The ground state's two gaps alone don't show whether spin–orbit coupling has inverted the bands.", "With spin–orbit coupling a gap in r²SCAN+U is usually too narrow, unless the bands are inverted, so it needn't be nearer the real one than the gap without."], "caution": "Some of these results are doubtful; see the notes after them.", "values": {"magnetic_order": "ferromagnetic", "kind_of_order_is_decided_in_this_method": false, "net_moment_μB_per_formula_unit": 10.0, "magnetisation_T": 0.46, "site_moments_μB": {"Pa": 0.08, "Pu": 4.31}, "with_spin_orbit": {"sizes_of_spin_moments_μB": {"Pu": 4.12}, "net_spin_moment_μB_per_formula_unit": 9.61}, "without_it_on_the_same_k_points": {"sizes_of_spin_moments_μB": {"Pu": 4.31}, "net_spin_moment_μB_per_formula_unit": 10.0}, "list_of_orders": [{"order": "parallel spins", "energy_meV_per_magnetic_atom": 0}, {"order": "spins opposed in none of the Pu–Pu pairs at 4.47 Å, none at 4.56 Å and all at 6.05 Å", "energy_meV_per_magnetic_atom": 0.8}, {"order": "spins opposed in none of the Pu–Pu pairs at 4.47 Å, all at 4.56 Å and none at 6.05 Å", "energy_meV_per_magnetic_atom": 0.9}, {"order": "spins opposed in none of the Pu–Pu pairs at 4.47 Å, all at 4.56 Å and all at 6.05 Å", "energy_meV_per_magnetic_atom": 1.0}, {"order": "spins opposed in all of the Pu–Pu pairs at 4.47 Å, all at 4.56 Å and half at 6.05 Å", "energy_meV_per_magnetic_atom": 3.1}]}, "structure": {"cell": {"a": 8.432, "b": 10.767, "c": 11.132}, "sites": [["Pa", "4a", 0, 0, 0.25], ["Pu", "8j", 0.1401, 0.3188, 0], ["F", "4d", 0.5, 0, 0], ["F", "8j", 0.1271, 0.7186, 0], ["F", "16k", 0.0866, 0.162, 0.1456], ["F", "16k", 0.2039, 0.0647, 0.3591]], "relaxed_in": "r²SCAN+U (U = 1 eV on Pu)", "starting_structure": "a calculated one from the Alexandria database"}, "ground_state": {"method": "r²SCAN+U", "program": "dft", "energy_above_hull_meV_per_atom": 83}, "notes_on_the_results": {"notes": ["By their coarse meshes of k-points, the list's energies can be several meV off.", "The magnetic order is undecided, since the lowest states are too close to rank with confidence. One of them has opposed spins and no net moment, and the values are for another. The pairs that F bridges at over 140° are Pu–F–Pu at 4.47 Å (161°) and 4.56 Å (180°).", "This is the lowest state found from nine collinear starts. The list's distances and energies, per Pu, are from rougher runs with fewer k-points, on the structure relaxed from parallel spins. With the full k-points, and relaxed only where that promised a gain, the best other state lies 0.8 meV per Pu higher. The gap depends on the order: in r²SCAN+U and on the same k-points, another state, with opposed spins and no net moment, has a gap that is 0.06 eV wider. In the rougher runs, an opposed order at +3.1 meV per Pu has a gap in r²SCAN+U that is 0.17 eV wider than parallel spins'. The list leaves out further states, from +1.8 up.", "The electrons with a U may settle in several states, and this is the lowest that a search found in this cell."]}}